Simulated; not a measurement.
{"material": "amorphous Sc₀.₈Al₀.₂O₁.₅ on 4H-SiC", "family": "amorphous insulators on GaN and silicon carbide", "design": {"channel": "4H-SiC", "host": "Sc", "guest": "Al", "share": 0.2, "nitrogen": 0}, "what": "one periodic stack of amorphous Sc₀.₈Al₀.₂O₁.₅ and 4H-SiC(0001), with two interfaces", "formula": "Al8Sc32C120H24O72Si120", "method": "Quenched from the melt with the learned potential PET-MAD, and partly relaxed in r²SCAN with the channel's inner planes held. The barriers use this stack's line-up, HSE06 edges for the channel, and dielectric-dependent PBE0 edges for the vibrating glass. The channel is two mirrored halves, whose backs are capped with hydrogen and face each other across a gap.", "check_against_measurements": {"summary": "Barriers for holes were compared with 18 photoemission values from three groups, mostly of simple oxides on GaN. A change of insulator within one group's values was 0.63 eV off, against 1.03 eV for predicting no change, but among the metal oxides alone it was hardly better than predicting no change. Barriers for electrons failed the same check (1.6 eV off, no better than no change), and oxynitrides, the interface's own dipole and the other properties are unchecked.", "properties": {"barrier for holes": {"bar": "missed, with an error in a change of 0.63 eV, where 0.5 was allowed and predicting no change gives 1.03", "least_change_taken_as_resolved": "0.65 eV"}}, "failed": {"barrier for electrons": "an error in a change of 1.63 eV, against a bar of 0.50 and 1.60 for predicting no change"}}, "known_limit": "Against 12 measured cases on GaN and SiC, ten of this method's conduction edges were within about 0.8 eV, as often high as low. MgO's was about 3 eV too low, and that of an oxide of Al and Ti 1.5 eV too high. So a change in the barrier for electrons between insulators was no better than predicting none.", "caveats": ["By our own rule, a cell is partly crystallised if its cations' strongest Bragg peak is over half a perfect crystal's. Glassy ones have 0.15 to 0.4 of it, and some lie between.", "The hybrid's gaps of these glasses can miss those of real films by about 2 eV either way. Silica's is 9.9 eV against a measured 8.9 (Afanas'ev and Stesmans, 2000), and MgO's barriers on GaN are 2.3 eV for holes and 0.1 for electrons, against a measured 1.2 and 2.8 (Supardan and colleagues, 2019)."], "quench_ps": 13.8, "partly_crystallised": false, "strongest_bragg_peak_of_the_cations": 0.259, "barriers_ev": {"electrons": 0.365, "holes": 2.535}, "r2scan_gap_at_one_k_point_ev": 2.051, "largest_force_left_ev_angstrom": 0.084, "structure_from_learned_potential": {"lattice_angstrom": [[9.228, 5.328, 0.0], [-9.228, 5.328, 0.0], [0.0, 0.0, 46.075]], "sites_fractional": [["Si", 0.9942, 0.4994, 0.5954], ["Si", 0.1619, 0.8322, 0.5944], ["Si", 0.0004, 0.0019, 0.5957], ["Si", 0.1638, 0.3331, 0.5966], ["Si", 0.33, 0.6696, 0.5964], ["Si", 0.33, 0.1662, 0.5935], ["Si", 0.4982, 0.4993, 0.5953], ["Si", 0.6618, 0.8337, 0.5957], ["Si", 0.4992, 0.0032, 0.5956], ["Si", 0.6644, 0.3348, 0.5942], ["Si", 0.8287, 0.6678, 0.5946], ["Si", 0.833, 0.1682, 0.5958], ["C", 0.1622, 0.6653, 0.5817], ["C", 0.3306, 0.999, 0.5812], ["C", 0.1643, 0.168, 0.5811], ["C", 0.3309, 0.5008, 0.5829], ["C", 0.4976, 0.8351, 0.5814], ["C", 0.4977, 0.3333, 0.5808], ["C", 0.6628, 0.6676, 0.5814], ["C", 0.8319, 0.0005, 0.5826], ["C", 0.6671, 0.1687, 0.5816], ["C", 0.8301, 0.5015, 0.5809], ["C", 0.9966, 0.8345, 0.5811], ["C", 0.9983, 0.3345, 0.5819], ["Si", 0.1659, 0.6662, 0.5406], ["Si", 0.3329, 0.9995, 0.5403], ["Si", 0.1659, 0.167, 0.5403], ["Si", 0.3327, 0.5002, 0.5411], ["Si", 0.4995, 0.8335, 0.5406], ["Si", 0.4997, 0.3335, 0.54], ["Si", 0.6657, 0.6669, 0.5404], ["Si", 0.833, 0.0001, 0.5408], ["Si", 0.667, 0.1669, 0.5404], ["Si", 0.8329, 0.5003, 0.5401], ["Si", 0.9994, 0.8337, 0.5402], ["Si", 0.9998, 0.3335, 0.5407], ["C", 0.1667, 0.5, 0.5266], ["C", 0.3333, 0.8333, 0.5266], ["C", 0.1667, 1.0, 0.5266], ["C", 0.3333, 0.3333, 0.5266], ["C", 0.5, 0.6667, 0.5266], ["C", 0.5, 0.1667, 0.5266], ["C", 0.6667, 0.5, 0.5266], ["C", 0.8333, 0.8333, 0.5266], ["C", 0.6667, 1.0, 0.5266], ["C", 0.8333, 0.3333, 0.5266], ["C", 0.0, 0.6667, 0.5266], ["C", 0.0, 0.1667, 0.5266], ["Si", 0.1667, 0.5, 0.4855], ["Si", 0.3333, 0.8333, 0.4855], ["Si", 0.1667, 1.0, 0.4855], ["Si", 0.3333, 0.3333, 0.4855], ["Si", 0.5, 0.6667, 0.4855], ["Si", 0.5, 0.1667, 0.4855], ["Si", 0.6667, 0.5, 0.4855], ["Si", 0.8333, 0.8333, 0.4855], ["Si", 0.6667, 1.0, 0.4855], ["Si", 0.8333, 0.3333, 0.4855], ["Si", 0.0, 0.6667, 0.4855], ["Si", 0.0, 0.1667, 0.4855], ["C", 0.1667, 0.6667, 0.4718], ["C", 0.3333, 0.0, 0.4718], ["C", 0.1667, 0.1667, 0.4718], ["C", 0.3333, 0.5, 0.4718], ["C", 0.5, 0.8333, 0.4718], ["C", 0.5, 0.3333, 0.4718], ["C", 0.6667, 0.6667, 0.4718], ["C", 0.8333, 0.0, 0.4718], ["C", 0.6667, 0.1667, 0.4718], ["C", 0.8333, 0.5, 0.4718], ["C", 0.0, 0.8333, 0.4718], ["C", 0.0, 0.3333, 0.4718], ["Si", 0.1667, 0.6667, 0.4308], ["Si", 0.3333, 0.0, 0.4308], ["Si", 0.1667, 0.1667, 0.4308], ["Si", 0.3333, 0.5, 0.4308], ["Si", 0.5, 0.8333, 0.4308], ["Si", 0.5, 0.3333, 0.4308], ["Si", 0.6667, 0.6667, 0.4308], ["Si", 0.8333, 0.0, 0.4308], ["Si", 0.6667, 0.1667, 0.4308], ["Si", 0.8333, 0.5, 0.4308], ["Si", 0.0, 0.8333, 0.4308], ["Si", 0.0, 0.3333, 0.4308], ["C", 1.0, 0.5, 0.4173], ["C", 0.1667, 0.8333, 0.4173], ["C", 0.0, 0.0, 0.4173], ["C", 0.1667, 0.3333, 0.4173], ["C", 0.3333, 0.6667, 0.4173], ["C", 0.3333, 0.1667, 0.4173], ["C", 0.5, 0.5, 0.4173], ["C", 0.6667, 0.8333, 0.4173], ["C", 0.5, 1.0, 0.4173], ["C", 0.6667, 0.3333, 0.4173], ["C", 0.8333, 0.6667, 0.4173], ["C", 0.8333, 0.1667, 0.4173], ["Si", 1.0, 0.5, 0.3762], ["Si", 0.1667, 0.8333, 0.3762], ["Si", 0.0, 0.0, 0.3762], ["Si", 0.1667, 0.3333, 0.3762], ["Si", 0.3333, 0.6667, 0.3762], ["Si", 0.3333, 0.1667, 0.3762], ["Si", 0.5, 0.5, 0.3762], ["Si", 0.6667, 0.8333, 0.3762], ["Si", 0.5, 1.0, 0.3762], ["Si", 0.6667, 0.3333, 0.3762], ["Si", 0.8333, 0.6667, 0.3762], ["Si", 0.8333, 0.1667, 0.3762], ["C", 0.1667, 0.6667, 0.3625], ["C", 0.3333, 0.0, 0.3625], ["C", 0.1667, 0.1667, 0.3625], ["C", 0.3333, 0.5, 0.3625], ["C", 0.5, 0.8333, 0.3625], ["C", 0.5, 0.3333, 0.3625], ["C", 0.6667, 0.6667, 0.3625], ["C", 0.8333, 0.0, 0.3625], ["C", 0.6667, 0.1667, 0.3625], ["C", 0.8333, 0.5, 0.3625], ["C", 0.0, 0.8333, 0.3625], ["C", 0.0, 0.3333, 0.3625], ["H", 0.1667, 0.6667, 0.3393], ["H", 0.3333, 0.0, 0.3393], ["H", 0.1667, 0.1667, 0.3393], ["H", 0.3333, 0.5, 0.3393], ["H", 0.5, 0.8333, 0.3393], ["H", 0.5, 0.3333, 0.3393], ["H", 0.6667, 0.6667, 0.3393], ["H", 0.8333, 0.0, 0.3393], ["H", 0.6667, 0.1667, 0.3393], ["H", 0.8333, 0.5, 0.3393], ["H", 0.0, 0.8333, 0.3393], ["H", 0.0, 0.3333, 0.3393], ["Si", 0.0009, 0.5069, 0.9999], ["Si", 0.1671, 0.8362, 0.0028], ["Si", 0.0032, 0.0083, 0.9986], ["Si", 0.1716, 0.341, 0.0018], ["Si", 0.3353, 0.6744, 0.0012], ["Si", 0.3344, 0.1672, 0.0016], ["Si", 0.5004, 0.4977, 0.9985], ["Si", 0.6674, 0.8435, 0.9982], ["Si", 0.5028, 0.0066, 0.0022], ["Si", 0.6641, 0.3366, 0.9977], ["Si", 0.8339, 0.6743, 0.9979], ["Si", 0.8337, 0.1717, 0.0001], ["C", 0.1664, 0.6683, 0.015], ["C", 0.3344, 0.0016, 0.0152], ["C", 0.1682, 0.1711, 0.0141], ["C", 0.3392, 0.5071, 0.0136], ["C", 0.503, 0.839, 0.0142], ["C", 0.5014, 0.3364, 0.014], ["C", 0.6653, 0.6718, 0.0109], ["C", 0.8341, 0.0043, 0.0129], ["C", 0.669, 0.1742, 0.0138], ["C", 0.8317, 0.5048, 0.0121], ["C", 0.999, 0.8383, 0.0132], ["C", 0.0008, 0.3385, 0.0132], ["Si", 0.1663, 0.6664, 0.0553], ["Si", 0.3337, 0.0003, 0.0555], ["Si", 0.1666, 0.167, 0.0548], ["Si", 0.3351, 0.5012, 0.0547], ["Si", 0.501, 0.8342, 0.0549], ["Si", 0.5007, 0.3343, 0.0546], ["Si", 0.6663, 0.6677, 0.0536], ["Si", 0.8332, 0.0003, 0.0542], ["Si", 0.6673, 0.1686, 0.0547], ["Si", 0.8327, 0.5008, 0.0538], ["Si", 0.9991, 0.834, 0.0544], ["Si", 0.9997, 0.3341, 0.0546], ["C", 0.1667, 0.5, 0.0682], ["C", 0.3333, 0.8333, 0.0682], ["C", 0.1667, 1.0, 0.0682], ["C", 0.3333, 0.3333, 0.0682], ["C", 0.5, 0.6667, 0.0682], ["C", 0.5, 0.1667, 0.0682], ["C", 0.6667, 0.5, 0.0682], ["C", 0.8333, 0.8333, 0.0682], ["C", 0.6667, 1.0, 0.0682], ["C", 0.8333, 0.3333, 0.0682], ["C", 0.0, 0.6667, 0.0682], ["C", 0.0, 0.1667, 0.0682], ["Si", 0.1667, 0.5, 0.1093], ["Si", 0.3333, 0.8333, 0.1093], ["Si", 0.1667, 1.0, 0.1093], ["Si", 0.3333, 0.3333, 0.1093], ["Si", 0.5, 0.6667, 0.1093], ["Si", 0.5, 0.1667, 0.1093], ["Si", 0.6667, 0.5, 0.1093], ["Si", 0.8333, 0.8333, 0.1093], ["Si", 0.6667, 1.0, 0.1093], ["Si", 0.8333, 0.3333, 0.1093], ["Si", 0.0, 0.6667, 0.1093], ["Si", 0.0, 0.1667, 0.1093], ["C", 0.1667, 0.6667, 0.123], ["C", 0.3333, 0.0, 0.123], ["C", 0.1667, 0.1667, 0.123], ["C", 0.3333, 0.5, 0.123], ["C", 0.5, 0.8333, 0.123], ["C", 0.5, 0.3333, 0.123], ["C", 0.6667, 0.6667, 0.123], ["C", 0.8333, 0.0, 0.123], ["C", 0.6667, 0.1667, 0.123], ["C", 0.8333, 0.5, 0.123], ["C", 0.0, 0.8333, 0.123], ["C", 0.0, 0.3333, 0.123], ["Si", 0.1667, 0.6667, 0.164], ["Si", 0.3333, 0.0, 0.164], ["Si", 0.1667, 0.1667, 0.164], ["Si", 0.3333, 0.5, 0.164], ["Si", 0.5, 0.8333, 0.164], ["Si", 0.5, 0.3333, 0.164], ["Si", 0.6667, 0.6667, 0.164], ["Si", 0.8333, 0.0, 0.164], ["Si", 0.6667, 0.1667, 0.164], ["Si", 0.8333, 0.5, 0.164], ["Si", 0.0, 0.8333, 0.164], ["Si", 0.0, 0.3333, 0.164], ["C", 1.0, 0.5, 0.1775], ["C", 0.1667, 0.8333, 0.1775], ["C", 0.0, 0.0, 0.1775], ["C", 0.1667, 0.3333, 0.1775], ["C", 0.3333, 0.6667, 0.1775], ["C", 0.3333, 0.1667, 0.1775], ["C", 0.5, 0.5, 0.1775], ["C", 0.6667, 0.8333, 0.1775], ["C", 0.5, 1.0, 0.1775], ["C", 0.6667, 0.3333, 0.1775], ["C", 0.8333, 0.6667, 0.1775], ["C", 0.8333, 0.1667, 0.1775], ["Si", 1.0, 0.5, 0.2186], ["Si", 0.1667, 0.8333, 0.2186], ["Si", 0.0, 0.0, 0.2186], ["Si", 0.1667, 0.3333, 0.2186], ["Si", 0.3333, 0.6667, 0.2186], ["Si", 0.3333, 0.1667, 0.2186], ["Si", 0.5, 0.5, 0.2186], ["Si", 0.6667, 0.8333, 0.2186], ["Si", 0.5, 1.0, 0.2186], ["Si", 0.6667, 0.3333, 0.2186], ["Si", 0.8333, 0.6667, 0.2186], ["Si", 0.8333, 0.1667, 0.2186], ["C", 0.1667, 0.6667, 0.2323], ["C", 0.3333, 0.0, 0.2323], ["C", 0.1667, 0.1667, 0.2323], ["C", 0.3333, 0.5, 0.2323], ["C", 0.5, 0.8333, 0.2323], ["C", 0.5, 0.3333, 0.2323], ["C", 0.6667, 0.6667, 0.2323], ["C", 0.8333, 0.0, 0.2323], ["C", 0.6667, 0.1667, 0.2323], ["C", 0.8333, 0.5, 0.2323], ["C", 0.0, 0.8333, 0.2323], ["C", 0.0, 0.3333, 0.2323], ["H", 0.1667, 0.6667, 0.2555], ["H", 0.3333, 0.0, 0.2555], ["H", 0.1667, 0.1667, 0.2555], ["H", 0.3333, 0.5, 0.2555], ["H", 0.5, 0.8333, 0.2555], ["H", 0.5, 0.3333, 0.2555], ["H", 0.6667, 0.6667, 0.2555], ["H", 0.8333, 0.0, 0.2555], ["H", 0.6667, 0.1667, 0.2555], ["H", 0.8333, 0.5, 0.2555], ["H", 0.0, 0.8333, 0.2555], ["H", 0.0, 0.3333, 0.2555], ["O", 0.7419, 0.1705, 0.9146], ["O", 0.5074, 0.4803, 0.9619], ["O", 0.8333, 0.095, 0.7666], ["Sc", 0.0126, 0.7014, 0.939], ["O", 0.9729, 0.4945, 0.6311], ["O", 0.3904, 0.5111, 0.7499], ["O", 0.6482, 0.3307, 0.9619], ["Sc", 0.4786, 0.8425, 0.6548], ["O", 0.1958, 0.3589, 0.699], ["O", 0.2303, 0.6304, 0.7113], ["O", 0.6944, 0.6987, 0.8956], ["O", 0.7434, 0.4782, 0.8491], ["Sc", 0.9817, 0.499, 0.7791], ["O", 0.4895, 0.3317, 0.8064], ["O", 0.1697, 0.8309, 0.9677], ["O", 0.7809, 0.9192, 0.7071], ["O", 0.8237, 0.669, 0.6303], ["O", 0.3073, 0.9792, 0.8618], ["O", 0.5091, 0.4916, 0.631], ["Sc", 0.494, 0.4016, 0.7637], ["O", 0.0099, 0.0292, 0.9637], ["Sc", 0.2001, 0.7803, 0.8795], ["Sc", 0.1351, 0.9576, 0.8348], ["O", 0.6505, 0.826, 0.6316], ["O", 0.1229, 0.1081, 0.7489], ["Sc", 0.381, 0.5502, 0.7047], ["Al", 0.8727, 0.6485, 0.7528], ["O", 0.4156, 0.5061, 0.8538], ["O", 0.0502, 0.3509, 0.9198], ["Al", 0.5842, 0.1193, 0.8947], ["Sc", 0.8257, 0.6271, 0.8771], ["O", 0.6348, 0.2807, 0.6863], ["Sc", 0.7897, 0.0849, 0.722], ["O", 0.4347, 0.6147, 0.9174], ["Sc", 0.0373, 0.4416, 0.7117], ["O", 0.5136, 0.7099, 0.681], ["Sc", 0.0083, 0.1741, 0.6575], ["O", 0.0486, 0.0084, 0.8016], ["Sc", 0.0968, 0.2029, 0.9378], ["O", 0.4211, 0.9246, 0.6919], ["O", 0.5115, 0.0054, 0.9666], ["Sc", 0.2859, 0.1115, 0.8936], ["Sc", 0.9787, 0.6654, 0.6562], ["O", 0.9077, 0.4939, 0.6842], ["Sc", 0.3298, 0.3353, 0.8311], ["O", 0.7793, 0.3071, 0.7937], ["Sc", 0.6274, 0.6724, 0.937], ["O", 0.8215, 0.168, 0.9644], ["O", 0.6644, 0.86, 0.961], ["Sc", 0.2362, 0.529, 0.935], ["O", 0.6869, 0.5381, 0.7469], ["O", 0.8352, 0.6866, 0.9618], ["O", 0.9007, 0.2388, 0.6907], ["Al", 0.6934, 0.1306, 0.7761], ["O", 0.119, 0.8182, 0.6856], ["O", 0.1516, 0.319, 0.632], ["O", 0.5143, 0.9451, 0.9135], ["Sc", 0.4899, 0.312, 0.6557], ["Sc", 0.4831, 0.1204, 0.7113], ["Al", 0.6608, 0.0299, 0.9434], ["O", 0.539, 0.474, 0.6872], ["O", 0.5981, 0.1408, 0.8563], ["Sc", 0.3442, 0.8438, 0.7762], ["O", 0.3288, 0.1644, 0.6292], ["O", 0.1851, 0.3601, 0.9668], ["O", 0.8438, 0.1753, 0.6322], ["O", 0.9194, 0.5174, 0.7393], ["Sc", 0.4454, 0.9572, 0.8362], ["O", 0.345, 0.16, 0.967], ["Sc", 0.8768, 0.3628, 0.9316], ["O", 0.2889, 0.2583, 0.9212], ["Sc", 0.1827, 0.9991, 0.6567], ["O", 0.0634, 0.3807, 0.7557], ["O", 0.6275, 0.115, 0.7401], ["O", 0.2265, 0.6294, 0.784], ["Sc", 0.6512, 0.3132, 0.8264], ["Al", 0.249, 0.8053, 0.7068], ["Sc", 0.3352, 0.8655, 0.9399], ["O", 0.2123, 0.1555, 0.8557], ["O", 0.4936, 0.206, 0.9102], ["Al", 0.4674, 0.2917, 0.9432], ["O", 0.2163, 0.3503, 0.7976], ["Al", 0.2415, 0.4825, 0.771], ["O", 0.1903, 0.9082, 0.9134], ["Sc", 0.6465, 0.6642, 0.6579], ["O", 0.5441, 0.9913, 0.796], ["O", 0.3301, 0.685, 0.6314], ["Sc", 0.2301, 0.2001, 0.7125], ["Sc", 0.4895, 0.6732, 0.8766], ["O", 0.5057, 0.01, 0.6307], ["O", 0.4208, 0.2414, 0.7374], ["O", 0.0563, 0.0409, 0.6875], ["Sc", 0.7227, 0.4858, 0.7043], ["O", 0.2602, 0.9208, 0.8042], ["O", 0.9504, 0.8207, 0.7379], ["Sc", 0.8074, 0.3175, 0.6571], ["O", 0.1926, 0.6766, 0.9174], ["O", 0.8836, 0.5447, 0.9107], ["Al", 0.9138, 0.8706, 0.7034], ["O", 0.3406, 0.1477, 0.6839], ["O", 0.3338, 0.6891, 0.966], ["Sc", 0.0377, 0.1669, 0.7789], ["O", 0.1463, 0.8293, 0.63], ["O", 0.8222, 0.696, 0.6856], ["O", 0.9747, 0.6862, 0.7845], ["O", 0.0231, 0.7771, 0.8609], ["O", 0.3855, 0.779, 0.8592], ["O", 0.6607, 0.3334, 0.6302], ["Sc", 0.1107, 0.9261, 0.7677], ["O", 0.2635, 0.8915, 0.7421], ["O", 0.0015, 0.5185, 0.9639], ["O", 0.0147, 0.0125, 0.6317]]}, "structure_after_r2scan": {"lattice_angstrom": [[9.228, 5.328, 0.0], [-9.228, 5.328, 0.0], [0.0, 0.0, 46.075]], "sites_fractional": [["Si", 0.9957, 0.4954, 0.5946], ["Si", 0.1632, 0.8285, 0.5937], ["Si", 0.0029, 0.9991, 0.5955], ["Si", 0.1659, 0.3308, 0.5958], ["Si", 0.3312, 0.6658, 0.5958], ["Si", 0.3309, 0.1626, 0.5934], ["Si", 0.4995, 0.4954, 0.5951], ["Si", 0.6637, 0.8295, 0.5953], ["Si", 0.5008, 0.9991, 0.5955], ["Si", 0.6663, 0.3312, 0.5938], ["Si", 0.8311, 0.6646, 0.5941], ["Si", 0.8358, 0.1644, 0.5954], ["C", 0.1637, 0.6622, 0.5813], ["C", 0.3322, 0.9962, 0.5812], ["C", 0.1661, 0.1655, 0.5809], ["C", 0.3331, 0.4983, 0.5826], ["C", 0.4992, 0.8319, 0.5813], ["C", 0.4988, 0.3297, 0.5809], ["C", 0.6644, 0.664, 0.5813], ["C", 0.8335, 0.9968, 0.5825], ["C", 0.6687, 0.1652, 0.5816], ["C", 0.8314, 0.4984, 0.5807], ["C", 0.9983, 0.8319, 0.5809], ["C", 0.9999, 0.3313, 0.5814], ["Si", 0.1661, 0.6656, 0.5403], ["Si", 0.3332, 0.999, 0.5402], ["Si", 0.1663, 0.1665, 0.5402], ["Si", 0.3332, 0.4997, 0.5409], ["Si", 0.4998, 0.833, 0.5405], ["Si", 0.4997, 0.3328, 0.54], ["Si", 0.6659, 0.6662, 0.5403], ["Si", 0.8333, 0.9994, 0.5407], ["Si", 0.6673, 0.1662, 0.5404], ["Si", 0.833, 0.4997, 0.54], ["Si", 0.9995, 0.8334, 0.5401], ["Si", 0.0, 0.333, 0.5404], ["C", 0.1667, 0.5, 0.5266], ["C", 0.3333, 0.8333, 0.5266], ["C", 0.1667, 1.0, 0.5266], ["C", 0.3333, 0.3333, 0.5266], ["C", 0.5, 0.6667, 0.5266], ["C", 0.5, 0.1667, 0.5266], ["C", 0.6667, 0.5, 0.5266], ["C", 0.8333, 0.8333, 0.5266], ["C", 0.6667, 1.0, 0.5266], ["C", 0.8333, 0.3333, 0.5266], ["C", 0.0, 0.6667, 0.5266], ["C", 0.0, 0.1667, 0.5266], ["Si", 0.1667, 0.5, 0.4855], ["Si", 0.3333, 0.8333, 0.4855], ["Si", 0.1667, 1.0, 0.4855], ["Si", 0.3333, 0.3333, 0.4855], ["Si", 0.5, 0.6667, 0.4855], ["Si", 0.5, 0.1667, 0.4855], ["Si", 0.6667, 0.5, 0.4855], ["Si", 0.8333, 0.8333, 0.4855], ["Si", 0.6667, 1.0, 0.4855], ["Si", 0.8333, 0.3333, 0.4855], ["Si", 0.0, 0.6667, 0.4855], ["Si", 0.0, 0.1667, 0.4855], ["C", 0.1667, 0.6667, 0.4718], ["C", 0.3333, 0.0, 0.4718], ["C", 0.1667, 0.1667, 0.4718], ["C", 0.3333, 0.5, 0.4718], ["C", 0.5, 0.8333, 0.4718], ["C", 0.5, 0.3333, 0.4718], ["C", 0.6667, 0.6667, 0.4718], ["C", 0.8333, 0.0, 0.4718], ["C", 0.6667, 0.1667, 0.4718], ["C", 0.8333, 0.5, 0.4718], ["C", 0.0, 0.8333, 0.4718], ["C", 0.0, 0.3333, 0.4718], ["Si", 0.1667, 0.6667, 0.4308], ["Si", 0.3333, 0.0, 0.4308], ["Si", 0.1667, 0.1667, 0.4308], ["Si", 0.3333, 0.5, 0.4308], ["Si", 0.5, 0.8333, 0.4308], ["Si", 0.5, 0.3333, 0.4308], ["Si", 0.6667, 0.6667, 0.4308], ["Si", 0.8333, 0.0, 0.4308], ["Si", 0.6667, 0.1667, 0.4308], ["Si", 0.8333, 0.5, 0.4308], ["Si", 0.0, 0.8333, 0.4308], ["Si", 0.0, 0.3333, 0.4308], ["C", 1.0, 0.5, 0.4173], ["C", 0.1667, 0.8333, 0.4173], ["C", 0.0, 0.0, 0.4173], ["C", 0.1667, 0.3333, 0.4173], ["C", 0.3333, 0.6667, 0.4173], ["C", 0.3333, 0.1667, 0.4173], ["C", 0.5, 0.5, 0.4173], ["C", 0.6667, 0.8333, 0.4173], ["C", 0.5, 1.0, 0.4173], ["C", 0.6667, 0.3333, 0.4173], ["C", 0.8333, 0.6667, 0.4173], ["C", 0.8333, 0.1667, 0.4173], ["Si", 1.0, 0.5, 0.3762], ["Si", 0.1667, 0.8333, 0.3762], ["Si", 0.0, 0.0, 0.3762], ["Si", 0.1667, 0.3333, 0.3762], ["Si", 0.3333, 0.6667, 0.3762], ["Si", 0.3333, 0.1667, 0.3762], ["Si", 0.5, 0.5, 0.3762], ["Si", 0.6667, 0.8333, 0.3762], ["Si", 0.5, 1.0, 0.3762], ["Si", 0.6667, 0.3333, 0.3762], ["Si", 0.8333, 0.6667, 0.3762], ["Si", 0.8333, 0.1667, 0.3762], ["C", 0.1667, 0.6667, 0.3625], ["C", 0.3333, 0.0, 0.3625], ["C", 0.1667, 0.1667, 0.3625], ["C", 0.3333, 0.5, 0.3625], ["C", 0.5, 0.8333, 0.3625], ["C", 0.5, 0.3333, 0.3625], ["C", 0.6667, 0.6667, 0.3625], ["C", 0.8333, 0.0, 0.3625], ["C", 0.6667, 0.1667, 0.3625], ["C", 0.8333, 0.5, 0.3625], ["C", 0.0, 0.8333, 0.3625], ["C", 0.0, 0.3333, 0.3625], ["H", 0.1667, 0.6667, 0.3393], ["H", 0.3333, 0.0, 0.3393], ["H", 0.1667, 0.1667, 0.3393], ["H", 0.3333, 0.5, 0.3393], ["H", 0.5, 0.8333, 0.3393], ["H", 0.5, 0.3333, 0.3393], ["H", 0.6667, 0.6667, 0.3393], ["H", 0.8333, 0.0, 0.3393], ["H", 0.6667, 0.1667, 0.3393], ["H", 0.8333, 0.5, 0.3393], ["H", 0.0, 0.8333, 0.3393], ["H", 0.0, 0.3333, 0.3393], ["Si", 0.0001, 0.5011, 0.0003], ["Si", 0.1663, 0.8331, 0.0017], ["Si", 0.0021, 0.0053, 0.9986], ["Si", 0.1727, 0.3387, 0.0021], ["Si", 0.3352, 0.6708, 0.0011], ["Si", 0.3326, 0.1658, 0.001], ["Si", 0.5006, 0.4961, 0.9986], ["Si", 0.6674, 0.8397, 0.9984], ["Si", 0.5029, 0.0036, 0.0017], ["Si", 0.6618, 0.3323, 0.9978], ["Si", 0.8339, 0.6703, 0.9979], ["Si", 0.8327, 0.1685, 0.0003], ["C", 0.166, 0.6659, 0.0145], ["C", 0.3339, 0.9999, 0.0142], ["C", 0.1674, 0.1684, 0.0142], ["C", 0.3393, 0.5052, 0.0138], ["C", 0.5026, 0.8364, 0.014], ["C", 0.4998, 0.3334, 0.0138], ["C", 0.6663, 0.6695, 0.011], ["C", 0.8336, 0.0017, 0.0129], ["C", 0.6682, 0.1711, 0.0138], ["C", 0.8313, 0.5011, 0.0118], ["C", 0.9991, 0.8358, 0.0128], ["C", 0.001, 0.3347, 0.0133], ["Si", 0.1662, 0.6661, 0.055], ["Si", 0.3335, 0.9999, 0.055], ["Si", 0.1665, 0.1665, 0.0548], ["Si", 0.3352, 0.501, 0.0548], ["Si", 0.5009, 0.8337, 0.0548], ["Si", 0.5002, 0.3336, 0.0545], ["Si", 0.6664, 0.6673, 0.0537], ["Si", 0.8331, 0.9999, 0.0542], ["Si", 0.6669, 0.168, 0.0546], ["Si", 0.8324, 0.5001, 0.0538], ["Si", 0.9993, 0.8336, 0.0542], ["Si", 0.9997, 0.3334, 0.0546], ["C", 0.1667, 0.5, 0.0682], ["C", 0.3333, 0.8333, 0.0682], ["C", 0.1667, 1.0, 0.0682], ["C", 0.3333, 0.3333, 0.0682], ["C", 0.5, 0.6667, 0.0682], ["C", 0.5, 0.1667, 0.0682], ["C", 0.6667, 0.5, 0.0682], ["C", 0.8333, 0.8333, 0.0682], ["C", 0.6667, 1.0, 0.0682], ["C", 0.8333, 0.3333, 0.0682], ["C", 0.0, 0.6667, 0.0682], ["C", 0.0, 0.1667, 0.0682], ["Si", 0.1667, 0.5, 0.1093], ["Si", 0.3333, 0.8333, 0.1093], ["Si", 0.1667, 1.0, 0.1093], ["Si", 0.3333, 0.3333, 0.1093], ["Si", 0.5, 0.6667, 0.1093], ["Si", 0.5, 0.1667, 0.1093], ["Si", 0.6667, 0.5, 0.1093], ["Si", 0.8333, 0.8333, 0.1093], ["Si", 0.6667, 1.0, 0.1093], ["Si", 0.8333, 0.3333, 0.1093], ["Si", 0.0, 0.6667, 0.1093], ["Si", 0.0, 0.1667, 0.1093], ["C", 0.1667, 0.6667, 0.123], ["C", 0.3333, 0.0, 0.123], ["C", 0.1667, 0.1667, 0.123], ["C", 0.3333, 0.5, 0.123], ["C", 0.5, 0.8333, 0.123], ["C", 0.5, 0.3333, 0.123], ["C", 0.6667, 0.6667, 0.123], ["C", 0.8333, 0.0, 0.123], ["C", 0.6667, 0.1667, 0.123], ["C", 0.8333, 0.5, 0.123], ["C", 0.0, 0.8333, 0.123], ["C", 0.0, 0.3333, 0.123], ["Si", 0.1667, 0.6667, 0.164], ["Si", 0.3333, 0.0, 0.164], ["Si", 0.1667, 0.1667, 0.164], ["Si", 0.3333, 0.5, 0.164], ["Si", 0.5, 0.8333, 0.164], ["Si", 0.5, 0.3333, 0.164], ["Si", 0.6667, 0.6667, 0.164], ["Si", 0.8333, 0.0, 0.164], ["Si", 0.6667, 0.1667, 0.164], ["Si", 0.8333, 0.5, 0.164], ["Si", 0.0, 0.8333, 0.164], ["Si", 0.0, 0.3333, 0.164], ["C", 1.0, 0.5, 0.1775], ["C", 0.1667, 0.8333, 0.1775], ["C", 0.0, 0.0, 0.1775], ["C", 0.1667, 0.3333, 0.1775], ["C", 0.3333, 0.6667, 0.1775], ["C", 0.3333, 0.1667, 0.1775], ["C", 0.5, 0.5, 0.1775], ["C", 0.6667, 0.8333, 0.1775], ["C", 0.5, 1.0, 0.1775], ["C", 0.6667, 0.3333, 0.1775], ["C", 0.8333, 0.6667, 0.1775], ["C", 0.8333, 0.1667, 0.1775], ["Si", 1.0, 0.5, 0.2186], ["Si", 0.1667, 0.8333, 0.2186], ["Si", 0.0, 0.0, 0.2186], ["Si", 0.1667, 0.3333, 0.2186], ["Si", 0.3333, 0.6667, 0.2186], ["Si", 0.3333, 0.1667, 0.2186], ["Si", 0.5, 0.5, 0.2186], ["Si", 0.6667, 0.8333, 0.2186], ["Si", 0.5, 1.0, 0.2186], ["Si", 0.6667, 0.3333, 0.2186], ["Si", 0.8333, 0.6667, 0.2186], ["Si", 0.8333, 0.1667, 0.2186], ["C", 0.1667, 0.6667, 0.2323], ["C", 0.3333, 0.0, 0.2323], ["C", 0.1667, 0.1667, 0.2323], ["C", 0.3333, 0.5, 0.2323], ["C", 0.5, 0.8333, 0.2323], ["C", 0.5, 0.3333, 0.2323], ["C", 0.6667, 0.6667, 0.2323], ["C", 0.8333, 0.0, 0.2323], ["C", 0.6667, 0.1667, 0.2323], ["C", 0.8333, 0.5, 0.2323], ["C", 0.0, 0.8333, 0.2323], ["C", 0.0, 0.3333, 0.2323], ["H", 0.1667, 0.6667, 0.2555], ["H", 0.3333, 0.0, 0.2555], ["H", 0.1667, 0.1667, 0.2555], ["H", 0.3333, 0.5, 0.2555], ["H", 0.5, 0.8333, 0.2555], ["H", 0.5, 0.3333, 0.2555], ["H", 0.6667, 0.6667, 0.2555], ["H", 0.8333, 0.0, 0.2555], ["H", 0.6667, 0.1667, 0.2555], ["H", 0.8333, 0.5, 0.2555], ["H", 0.0, 0.8333, 0.2555], ["H", 0.0, 0.3333, 0.2555], ["O", 0.753, 0.1512, 0.9135], ["O", 0.5103, 0.4827, 0.9622], ["O", 0.8388, 0.0688, 0.7677], ["Sc", 0.0059, 0.6704, 0.9404], ["O", 0.9744, 0.4872, 0.6303], ["O", 0.3877, 0.4755, 0.747], ["O", 0.6406, 0.321, 0.9622], ["Sc", 0.4826, 0.8311, 0.654], ["O", 0.2009, 0.3313, 0.6952], ["O", 0.2333, 0.6085, 0.7095], ["O", 0.7044, 0.6803, 0.8956], ["O", 0.76, 0.463, 0.8477], ["Sc", 0.9876, 0.4707, 0.7784], ["O", 0.4977, 0.3083, 0.8061], ["O", 0.1656, 0.8218, 0.9664], ["O", 0.7872, 0.9015, 0.7082], ["O", 0.8285, 0.6639, 0.6298], ["O", 0.3219, 0.9663, 0.8599], ["O", 0.5121, 0.4847, 0.6308], ["Sc", 0.4956, 0.3746, 0.7634], ["O", 0.0096, 0.0232, 0.9635], ["Sc", 0.2187, 0.7715, 0.8802], ["Sc", 0.1438, 0.9332, 0.8345], ["O", 0.6531, 0.8178, 0.6312], ["O", 0.1253, 0.0791, 0.749], ["Sc", 0.3837, 0.5265, 0.702], ["Al", 0.8739, 0.6207, 0.7537], ["O", 0.4346, 0.4897, 0.8524], ["O", 0.0683, 0.3346, 0.9197], ["Al", 0.5949, 0.1036, 0.8942], ["Sc", 0.8352, 0.6057, 0.877], ["O", 0.6401, 0.2683, 0.6855], ["Sc", 0.8082, 0.0729, 0.7226], ["O", 0.4445, 0.6076, 0.9164], ["Sc", 0.0371, 0.426, 0.7107], ["O", 0.5149, 0.6936, 0.6799], ["Sc", 0.0227, 0.1724, 0.6575], ["O", 0.0486, 0.9741, 0.8015], ["Sc", 0.1296, 0.1963, 0.9394], ["O", 0.4265, 0.9078, 0.692], ["O", 0.5129, 0.0022, 0.966], ["Sc", 0.3068, 0.106, 0.8912], ["Sc", 0.983, 0.6549, 0.6555], ["O", 0.9126, 0.4812, 0.6836], ["Sc", 0.3394, 0.3172, 0.83], ["O", 0.7861, 0.2822, 0.7934], ["Sc", 0.6367, 0.6659, 0.9375], ["O", 0.8192, 0.1643, 0.9645], ["O", 0.6663, 0.854, 0.961], ["Sc", 0.2498, 0.5219, 0.9349], ["O", 0.6893, 0.5125, 0.7469], ["O", 0.8346, 0.6759, 0.9615], ["O", 0.9058, 0.225, 0.6901], ["Al", 0.6992, 0.1065, 0.7756], ["O", 0.127, 0.8025, 0.6852], ["O", 0.156, 0.3179, 0.6312], ["O", 0.5175, 0.9322, 0.9134], ["Sc", 0.4932, 0.3007, 0.6554], ["Sc", 0.4938, 0.1045, 0.7106], ["Al", 0.6633, 0.0184, 0.9437], ["O", 0.5438, 0.4605, 0.6869], ["O", 0.6105, 0.1224, 0.8555], ["Sc", 0.3472, 0.8139, 0.7759], ["O", 0.3297, 0.1577, 0.6292], ["O", 0.1947, 0.3568, 0.967], ["O", 0.8506, 0.1694, 0.6317], ["O", 0.9217, 0.4926, 0.7391], ["Sc", 0.4575, 0.938, 0.8354], ["O", 0.3334, 0.1633, 0.9659], ["Sc", 0.8923, 0.34, 0.9311], ["O", 0.315, 0.2605, 0.918], ["Sc", 0.1871, 0.9874, 0.6563], ["O", 0.0641, 0.3515, 0.7534], ["O", 0.6427, 0.0999, 0.7391], ["O", 0.2286, 0.5975, 0.7819], ["Sc", 0.6622, 0.2943, 0.8261], ["Al", 0.2544, 0.7851, 0.7062], ["Sc", 0.3378, 0.8565, 0.9403], ["O", 0.2213, 0.1365, 0.8534], ["O", 0.5104, 0.1973, 0.909], ["Al", 0.4727, 0.2806, 0.9421], ["O", 0.2235, 0.3232, 0.7957], ["Al", 0.2419, 0.4502, 0.7685], ["O", 0.2199, 0.9126, 0.9118], ["Sc", 0.6533, 0.6559, 0.657], ["O", 0.5481, 0.965, 0.7945], ["O", 0.3309, 0.6775, 0.6309], ["Sc", 0.2349, 0.1788, 0.7126], ["Sc", 0.5051, 0.6553, 0.876], ["O", 0.5069, 0.0013, 0.6307], ["O", 0.4249, 0.2147, 0.7374], ["O", 0.0604, 0.021, 0.6881], ["Sc", 0.7281, 0.4726, 0.7038], ["O", 0.2636, 0.8918, 0.8036], ["O", 0.9514, 0.7916, 0.7381], ["Sc", 0.8111, 0.3067, 0.6561], ["O", 0.1939, 0.6632, 0.9179], ["O", 0.8879, 0.5197, 0.9105], ["Al", 0.9188, 0.8516, 0.7042], ["O", 0.3477, 0.1318, 0.6837], ["O", 0.3369, 0.6821, 0.9657], ["Sc", 0.0408, 0.1341, 0.78], ["O", 0.1469, 0.8211, 0.6294], ["O", 0.8271, 0.6818, 0.6851], ["O", 0.9797, 0.6567, 0.7846], ["O", 0.0367, 0.7559, 0.8618], ["O", 0.3994, 0.762, 0.8587], ["O", 0.6647, 0.3277, 0.6299], ["Sc", 0.1142, 0.896, 0.7674], ["O", 0.2654, 0.8618, 0.7423], ["O", 0.9993, 0.5026, 0.964], ["O", 0.021, 0.0094, 0.6316]]}, "definitions": "The barrier for holes is the channel's valence edge less the insulator's, and that for electrons is the insulator's conduction edge less the channel's. By our own rule, the glass's valence edge passes over one filled level for every 20 anions, which in oxides usually puts it 0.2 to 0.7 eV under the highest, and with nitrogen can put it further. Its conduction edge passes over up to as many empty levels that are spread over fewer than ten atoms.", "run_times": ["r²SCAN and HSE06 on the channel's crystal (8 atoms): 8 s on 16 vCPUs (Intel Xeon).", "melt, quench and vibrations of the glass with PET-MAD, 6 runs (110 atoms): 2,242 to 2,596 s each on 4 vCPUs (AMD EPYC).", "r²SCAN relaxation of the glass in the DFT code, 6 runs (110 atoms): 73 to 520 s each on 16 vCPUs (AMD EPYC, Intel Xeon).", "levels of the glass in the DFT code, once with HSE06 and twice with dielectric-dependent PBE0, 6 runs (110 atoms): 226 to 497 s each on 16 vCPUs (AMD EPYC, Intel Xeon).", "melt and quench of the insulator on the channel with PET-MAD, 10 runs (280 atoms): 595 to 3,584 s each on 16 vCPUs (AMD EPYC, Intel Xeon).", "r²SCAN relaxation of the stack in the DFT code, 10 runs (376 atoms): 177 to 753 s each on 16 vCPUs (AMD EPYC, Intel Xeon)."]}